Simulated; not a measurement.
{"material": "amorphous SiO₂/largely crystalline HfO₂ with an oxide layer of 75% W and 25% Pb", "family": "dipole layers between amorphous silica and largely crystalline hafnia", "design": {"dopant": "Pb", "codopant": "W", "share": 75}, "added_cations_1e14_per_cm2": {"Pb": 1.81, "W": 5.44}, "method": "Learned potentials made this structure. NEP89 quenched the two films, and PET-MAD relaxed them, and then, with every mass set to 25 u, melted the middle of the stack at 5000 K, held it at 3200 K for 4.5 ps, cooled it to 1400 K in 9 ps and then to 100 K, and relaxed it. r²SCAN at 500 eV (PAW, Γ point, dipole correction) then relaxed it for up to 12 steps, towards 0.12 eV/Å. Atoms tagged 0 stayed where the potentials put them, and those tagged 2 moved as one body. The undoped stacks' and crystalline oxides' values were calculated beforehand in the DFT code, with the same PAW files. A threshold shift is the vacuum step of a blank, which is the same stack with a layer of HfO₂, less this stack's.", "check_against_measurements": "This method missed its check: for six elements, differences between mean shifts were 0.32 V off, where 0.25 was allowed and predicting no change gives 0.44. That supports a large change's direction, and not its size. The other quantities are unchecked. No measured shift was compared for Pb. No measured shift was compared for W.", "limits": "There is no silicon channel, gate metal or fixed charge, and the layer was put at the interface by hand. The potentials have no explicit long-range electrostatics. PET-MAD's energies favour large dipoles more than r²SCAN's do, so it probably exaggerates differences between layers. The slab's free faces can set its gap. The melt's height is fixed by an assumed volume for each oxide, which the added thickness mostly repeats.", "note": "This is one small glass. Its step scatters from glass to glass by 0.6 to 1.2 V, depending on the layer, so only the mean of many is a prediction. A state's shares are as the DFT code divides it among the atoms, and another division would give other shares.", "zero_of_the_shifts": "The blank only adds HfO₂ to HfO₂, which should shift nothing, yet its vacuum step lies 0.26 ± 0.05 V from that of the stack with no layer, for an unknown cause. So the zero of these shifts is unsure by about that much, and those from the blank were mostly more negative than the measured ones.", "threshold_shift_of_all_cells_V": {"mean": -0.523, "standard_error": 0.065, "cells": 128, "mean_from_the_stack_with_no_layer": -0.258}, "r2SCAN": {"vacuum_step_hafnia_less_silica_eV": -2.107, "slab_gap_eV": 2.679, "highest_filled_state_shares": {"Si": 0.04, "O": 0.76, "Hf": 0.0, "W": 0.01, "Pb": 0.19}, "lowest_empty_state_shares": {"Si": 0.0, "O": 0.37, "Hf": 0.06, "W": 0.57, "Pb": 0.0}, "threshold_shift_V": 0.024, "largest_force_left_eV_per_angstrom": 0.274, "dopants": {"Pb": {"effective_coordination_number": 3.54, "oxygen_bond_angstrom": 2.34, "share_of_its_oxygens_on_Si": 0.29, "share_of_its_oxygens_on_Hf": 0.57}, "W": {"effective_coordination_number": 4.65, "oxygen_bond_angstrom": 1.843, "share_of_its_oxygens_on_Si": 0.22, "share_of_its_oxygens_on_Hf": 0.48}}, "Si_O_Si_bridges": 44, "oxygens_on_one_Si": 8, "O_O_bonds": 0}, "structure_from_the_learned_potentials": {"cell_angstrom": [10.5, 10.5, 30.0], "elements": "Si Si Si O O Si O Si O O O O O Si O Si O Si O O O Si O O Si O O O O O Si Si Si O Si Si O Si O O O O Si O Si O O O O O Si Si O O O Si Si O O O Si O O Si O O O O O O O O Hf O O O Hf O O O O O O O O O O O Hf Hf O O O O Hf O Hf Hf Hf Hf Hf O O O O Hf O Hf O Hf Hf O O O O Hf O O Hf O Hf Hf Hf O O Hf Hf O Hf Hf O O O O Hf O O O O O O O O O O O O W O W O O O O W O O O W O W Pb O O Pb O W O O O O O", "tags": "1000001001111010101000100000111111001100000110100011111111101111011010001222122122122221111112211121212112121222112111222112211122122121112212211111111111111111111111111111", "positions_angstrom": [[9.333, 3.898, 14.072], [4.351, 6.326, 8.597], [2.448, 8.462, 7.748], [2.838, 4.144, 5.908], [7.627, 9.33, 5.05], [5.653, 1.527, 7.498], [5.163, 0.738, 8.792], [7.677, 0.293, 5.745], [6.146, 0.677, 6.178], [0.283, 4.723, 17.905], [8.288, 2.684, 14.45], [3.948, 6.239, 10.143], [5.658, 7.776, 11.476], [7.079, 5.138, 5.85], [6.561, 0.732, 14.515], [1.261, 4.443, 6.158], [2.611, 3.83, 9.829], [0.442, 7.311, 6.099], [4.01, 9.688, 10.574], [1.574, 8.473, 6.365], [0.241, 3.421, 5.357], [9.214, 2.897, 5.673], [8.346, 7.358, 12.355], [8.537, 1.519, 5.014], [8.112, 7.9, 5.68], [5.745, 7.101, 8.439], [7.882, 7.853, 7.301], [10.353, 6.924, 7.55], [0.106, 3.306, 10.148], [9.093, 0.155, 14.764], [0.377, 7.186, 9.123], [8.809, 0.501, 11.042], [8.503, 7.888, 10.828], [0.878, 5.826, 9.818], [7.291, 6.694, 8.29], [4.309, 4.074, 6.587], [4.91, 9.999, 12.926], [5.73, 9.854, 14.293], [3.362, 9.729, 8.096], [4.557, 2.524, 6.899], [8.149, 4.062, 5.289], [8.451, 0.153, 7.163], [8.473, 1.536, 8.031], [8.227, 9.493, 10.869], [3.779, 0.142, 9.335], [7.405, 5.312, 7.442], [1.485, 8.344, 9.019], [3.285, 7.091, 7.662], [7.002, 2.208, 8.101], [9.685, 7.836, 5.246], [4.5, 8.896, 11.842], [0.312, 2.536, 11.581], [7.827, 6.802, 9.804], [10.366, 4.044, 15.3], [7.952, 1.046, 12.349], [8.047, 1.134, 13.975], [3.005, 2.539, 10.744], [8.74, 1.199, 9.59], [10.294, 0.985, 11.527], [4.376, 4.826, 8.021], [4.463, 6.585, 11.638], [10.014, 3.428, 12.69], [1.878, 2.486, 11.937], [1.146, 4.304, 9.372], [0.984, 4.418, 7.778], [9.996, 7.852, 10.282], [2.72, 1.274, 9.73], [9.368, 2.627, 7.271], [7.267, 9.562, 16.625], [7.318, 6.586, 5.116], [1.026, 5.926, 5.52], [5.529, 4.662, 5.661], [1.411, 9.879, 20.892], [3.825, 6.386, 23.163], [6.313, 1.14, 24.922], [3.826, 9.886, 23.165], [6.631, 2.914, 20.825], [6.355, 6.386, 22.966], [1.108, 6.382, 22.987], [5.217, 4.654, 21.216], [6.312, 4.637, 24.92], [3.513, 1.132, 24.983], [5.242, 1.19, 21.309], [8.752, 8.134, 24.986], [1.067, 4.633, 24.943], [6.312, 8.142, 24.916], [9.082, 2.879, 23.171], [9.262, 8.066, 14.995], [6.599, 9.912, 20.895], [3.92, 8.132, 19.657], [7.93, 8.11, 21.201], [10.481, 4.595, 21.209], [7.638, 7.145, 19.06], [6.354, 9.893, 22.962], [2.364, 6.383, 24.566], [5.275, 8.078, 21.29], [1.289, 6.344, 20.855], [9.325, 4.378, 19.323], [10.2, 1.131, 23.466], [9.23, 1.046, 19.682], [7.605, 9.884, 24.55], [2.472, 8.154, 21.133], [1.109, 9.884, 22.985], [5.345, 2.814, 19.269], [2.489, 4.644, 21.052], [2.364, 2.882, 24.566], [2.438, 4.389, 14.952], [10.197, 4.631, 23.469], [10.054, 6.534, 19.563], [7.605, 6.384, 24.553], [2.364, 9.883, 24.567], [9.082, 9.882, 23.169], [10.444, 8.149, 21.315], [2.52, 1.079, 21.096], [6.357, 2.882, 22.963], [1.398, 2.863, 20.867], [2.816, 2.861, 19.356], [7.752, 1.138, 21.117], [7.605, 2.88, 24.552], [3.512, 8.133, 24.982], [4.944, 4.636, 23.447], [3.816, 4.648, 19.45], [6.593, 6.402, 20.855], [1.109, 2.877, 22.984], [3.828, 2.884, 23.167], [6.644, 6.174, 17.558], [3.978, 1.144, 19.629], [5.288, 4.648, 17.3], [4.942, 8.137, 23.445], [4.945, 1.136, 23.446], [2.865, 4.717, 17.302], [1.068, 8.135, 24.943], [8.751, 4.63, 24.984], [10.43, 9.728, 19.51], [10.198, 8.134, 23.468], [7.759, 4.74, 20.715], [10.484, 1.056, 21.341], [8.024, 9.787, 19.424], [1.069, 1.135, 24.943], [8.755, 1.13, 24.985], [8.021, 2.681, 19.212], [9.082, 6.383, 23.174], [3.511, 4.635, 24.981], [5.279, 6.362, 19.247], [4.037, 0.968, 17.515], [1.884, 9.844, 16.382], [9.461, 8.407, 17.675], [1.152, 4.956, 16.349], [5.15, 3.55, 14.857], [8.959, 9.721, 16.49], [4.465, 6.349, 15.267], [7.963, 4.793, 17.764], [2.731, 9.866, 19.156], [4.47, 2.492, 11.311], [3.504, 9.824, 16.928], [0.002, 2.677, 19.414], [2.709, 6.423, 19.371], [7.088, 6.606, 15.675], [4.104, 4.736, 15.692], [4.033, 8.211, 17.591], [8.001, 7.176, 14.198], [5.925, 3.488, 12.523], [5.222, 9.889, 19.483], [6.739, 8.58, 14.086], [6.62, 2.705, 17.219], [3.433, 7.726, 12.293], [9.194, 8.219, 19.737], [9.29, 0.654, 17.496], [8.576, 5.343, 13.958], [4.595, 9.733, 15.439], [1.021, 6.613, 16.026], [4.835, 5.351, 12.524]]}, "structure_after_r2SCAN": {"cell_angstrom": [10.5, 10.5, 30.0], "elements": "Si Si Si O O Si O Si O O O O O Si O Si O Si O O O Si O O Si O O O O O Si Si Si O Si Si O Si O O O O Si O Si O O O O O Si Si O O O Si Si O O O Si O O Si O O O O O O O O Hf O O O Hf O O O O O O O O O O O Hf Hf O O O O Hf O Hf Hf Hf Hf Hf O O O O Hf O Hf O Hf Hf O O O O Hf O O Hf O Hf Hf Hf O O Hf Hf O Hf Hf O O O O Hf O O O O O O O O O O O O W O W O O O O W O O O W O W Pb O O Pb O W O O O O O", "tags": "1000001001111010101000100000111111001100000110100011111111101111011010001222122122122221111112211121212112121222112111222112211122122121112212211111111111111111111111111111", "positions_angstrom": [[9.356, 3.766, 14.054], [4.351, 6.326, 8.597], [2.448, 8.462, 7.748], [2.838, 4.144, 5.908], [7.627, 9.33, 5.05], [5.653, 1.527, 7.498], [5.197, 0.693, 8.788], [7.677, 0.293, 5.745], [6.146, 0.677, 6.178], [0.508, 4.311, 17.904], [8.353, 2.536, 14.51], [4.117, 6.224, 10.197], [5.756, 8.17, 11.076], [7.079, 5.138, 5.85], [6.629, 0.58, 14.561], [1.261, 4.443, 6.158], [2.505, 4.055, 9.89], [0.442, 7.311, 6.099], [3.74, 9.932, 10.65], [1.574, 8.473, 6.365], [0.241, 3.421, 5.357], [9.214, 2.897, 5.673], [8.407, 7.294, 12.254], [8.537, 1.519, 5.014], [8.112, 7.9, 5.68], [5.745, 7.101, 8.439], [7.882, 7.853, 7.301], [10.353, 6.924, 7.55], [0.074, 3.249, 10.14], [9.136, -0.05, 14.691], [0.314, 7.228, 9.11], [8.808, 0.484, 11.036], [8.458, 7.932, 10.764], [0.583, 5.829, 9.853], [7.291, 6.694, 8.29], [4.309, 4.074, 6.587], [5.029, 10.14, 12.827], [5.765, 9.749, 14.198], [3.362, 9.729, 8.096], [4.557, 2.524, 6.899], [8.149, 4.062, 5.289], [8.451, 0.153, 7.163], [8.473, 1.536, 8.031], [8.142, 9.518, 10.908], [3.736, 0.24, 9.276], [7.405, 5.312, 7.442], [1.535, 8.268, 9.044], [3.285, 7.091, 7.662], [7.002, 2.208, 8.101], [9.685, 7.836, 5.246], [4.548, 9.096, 11.712], [0.364, 2.44, 11.539], [7.848, 6.766, 9.79], [10.368, 4.032, 15.282], [7.995, 1.046, 12.367], [8.104, 0.995, 13.988], [3.03, 2.708, 10.624], [8.722, 1.191, 9.591], [10.325, 0.897, 11.477], [4.376, 4.826, 8.021], [4.882, 6.798, 11.513], [10.099, 3.267, 12.721], [1.946, 2.4, 11.822], [1.016, 4.351, 9.382], [0.984, 4.418, 7.778], [9.918, 8.059, 10.136], [2.806, 1.528, 9.492], [9.368, 2.627, 7.271], [7.312, 9.364, 16.543], [7.318, 6.586, 5.116], [1.026, 5.926, 5.52], [5.529, 4.662, 5.661], [1.49, 9.464, 20.737], [3.92, 5.966, 23.012], [6.407, 0.72, 24.771], [3.92, 9.466, 23.013], [6.693, 2.524, 20.666], [6.449, 5.966, 22.814], [1.202, 5.962, 22.835], [5.305, 4.25, 21.089], [6.406, 4.218, 24.768], [3.608, 0.712, 24.832], [5.317, 0.792, 21.144], [8.847, 7.714, 24.834], [1.162, 4.213, 24.791], [6.407, 7.723, 24.764], [9.176, 2.459, 23.02], [9.202, 7.812, 14.854], [6.658, 9.509, 20.74], [3.98, 7.715, 19.477], [8.017, 7.694, 21.068], [10.562, 4.195, 21.066], [7.666, 6.76, 18.929], [6.449, 9.473, 22.81], [2.459, 5.963, 24.414], [5.348, 7.646, 21.11], [1.354, 5.944, 20.697], [9.414, 3.973, 19.169], [10.294, 0.711, 23.314], [9.29, 0.638, 19.554], [7.7, 9.464, 24.399], [2.559, 7.747, 20.981], [1.204, 9.464, 22.834], [5.394, 2.462, 19.101], [2.56, 4.238, 20.89], [2.458, 2.462, 24.414], [2.443, 4.074, 14.868], [10.291, 4.211, 23.317], [10.099, 6.142, 19.408], [7.7, 5.964, 24.401], [2.458, 9.463, 24.415], [9.176, 9.462, 23.018], [10.529, 7.737, 21.168], [2.598, 0.666, 20.956], [6.451, 2.462, 22.812], [1.466, 2.447, 20.721], [2.854, 2.442, 19.208], [7.813, 0.742, 20.979], [7.699, 2.46, 24.4], [3.607, 7.713, 24.831], [5.038, 4.216, 23.295], [3.841, 4.233, 19.277], [6.647, 5.976, 20.69], [1.204, 2.458, 22.832], [3.922, 2.465, 23.016], [6.761, 5.768, 17.391], [4.037, 0.748, 19.477], [5.508, 4.24, 16.885], [5.037, 7.717, 23.293], [5.039, 0.716, 23.294], [3.062, 4.328, 17.181], [1.163, 7.715, 24.792], [8.846, 4.21, 24.832], [10.49, 9.305, 19.369], [10.292, 7.714, 23.316], [7.839, 4.337, 20.558], [10.57, 0.63, 21.197], [8.074, 9.392, 19.299], [1.163, 0.715, 24.791], [8.849, 0.71, 24.833], [8.078, 2.28, 19.068], [9.177, 5.963, 23.022], [3.606, 4.215, 24.829], [5.337, 5.88, 19.04], [4.071, 0.596, 17.388], [1.896, 9.494, 16.25], [9.456, 8.046, 17.533], [1.296, 4.688, 16.328], [5.12, 3.396, 14.309], [9.004, 9.407, 16.367], [4.408, 6.053, 15.018], [8.118, 4.413, 17.593], [2.791, 9.464, 19.006], [4.508, 2.808, 11.145], [3.518, 9.461, 16.789], [0.051, 2.256, 19.3], [2.751, 6.026, 19.217], [7.038, 6.424, 15.564], [4.198, 4.416, 15.431], [4.056, 7.835, 17.419], [7.911, 6.973, 14.031], [6.203, 3.585, 12.187], [5.276, 9.481, 19.333], [6.701, 8.434, 13.949], [6.771, 2.285, 17.063], [3.783, 7.771, 12.306], [9.249, 7.816, 19.59], [9.413, 0.302, 17.406], [8.522, 5.154, 13.818], [4.597, 9.47, 15.287], [1.249, 6.37, 16.183], [5.777, 5.788, 12.356]]}, "run_times": ["melt and quench of 2 cells with the learned potential PET-MAD, 64 runs (172 atoms): 2,232 to 5,396 s each on 4 vCPUs (AMD EPYC, Intel Xeon).", "r²SCAN relaxation, 128 runs (172 atoms): 120 to 1,000 s each on 16 vCPUs (AMD EPYC, Intel Xeon).", "HSE06 single point, 4 runs (172 atoms): 479 to 562 s each on 16 vCPUs (AMD EPYC)."]}